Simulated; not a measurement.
{"formula": "Zn3BeTe4", "space_group": "P-43m", "property": "point defect", "of": {"defect": "Zn vacancy"}, "method": {"name": "HSE06 supercell at one k-point, with the atoms held where r²SCAN+rVV10 left them after a search in PBEsol, and corrected for its size", "program": "VASP 6.6.1, with our DFT code for the band gap and the permittivities, and pydefect 0.10.1 for the correction", "known_error": "This sort of defect wasn't checked systematically, but donors' levels deeper than 0.1 eV were 0.3 eV from measured ones on average, and anion vacancies' 0.5 eV; it binds localised holes less deeply than our study in r²SCAN, by up to 2 eV in the widest gaps."}, "notes": ["Charges from +4 to −2 were calculated, in a supercell of 48 atoms whose images lie 10.3 Å apart. There, at one mean-value k-point, away from Γ, VASP relaxed 38 defect structures with PBEsol, and then, with r²SCAN+rVV10, the best at each charge that the defect held. A relaxation stops, often at its first step in the second functional, once it is predicted to gain under 4 meV more in the first or 8 meV in the second, and that gain is counted. One that runs out of steps may have up to 50 meV left. The size correction (after Kumagai and Oba) uses a static permittivity of 9.8.", "At a charge of 0 or above, the vacancy's holes can bond the anions around it in many ways. So further starting structures brought those anions together, or moved one towards the empty site. The most promising new structures, if any, were also relaxed in r²SCAN+rVV10, and count where it finds them clearly lower. A still lower one isn't ruled out.", "The remaining notes are on the crystal's structure and ground state.", "The gap in r²SCAN+rVV10 is typically 20 to 30% too narrow, by our tests.", "With spin–orbit coupling a gap in r²SCAN+rVV10 is usually too narrow, so it needn't be nearer the real one than the gap without."], "caution": "Some of these results are doubtful; see the notes after them.", "values": {"host_band_gap_eV": 2.78, "stable_charges": [0, -1, -2], "further_charges_may_be_stable": true, "transition_levels": [{"charges": "0/-1", "above_valence_band_eV": 0.21, "below_conduction_band_eV": 2.57}, {"charges": "-1/-2", "above_valence_band_eV": 0.57, "below_conduction_band_eV": 2.21}]}, "structure": {"cell": {"a": 5.972}, "sites": [["Zn", "3c", 0, 0.5, 0.5], ["Be", "1a", 0, 0, 0], ["Te", "4e", 0.2393, 0.2393, 0.2393]], "relaxed_in": "r²SCAN+rVV10", "starting_structure": "a calculated one, made by putting other elements into a structure from the Materials Project or the Crystallography Open Database and relaxing it with the learned potential PET-OMat"}, "ground_state": {"method": "r²SCAN+rVV10", "program": "our DFT code", "energy_above_hull_meV_per_atom": 12, "magnetic_order": "none"}, "notes_on_the_results": {"notes": ["VASP then ran HSE06 on three of the defect's structures and on the perfect cell, with the atoms held. Those are the states that were stable in r²SCAN or might become so. The valence-band top is the perfect cell's highest level, moved by r²SCAN's step from its k-point to the true top, and the gap of 2.8 eV is HSE06's by our DFT code. These values leave out spin–orbit coupling, which narrows the ground state's gap by 0.28 eV.", "A hybrid can put a charge's structures and spins in another order than r²SCAN+rVV10 does, and tends to favour bonds between anions. So any other one that r²SCAN+rVV10 had relaxed was to be repeated too, if by r²SCAN+rVV10's differences of energy it would come within 0.2 eV of being stable in HSE06, within 0.5 eV at a charge that HSE06 hadn't yet run, or within 0.8 eV where it has more such bonds than r²SCAN+rVV10's choice. That added four runs, at a charge of +2 and 0. By those, the charge of 0 comes out stable too. Four further states at a charge of +3, +2 and +1 were left out, since r²SCAN+rVV10 holds their carriers only loosely. One of them may be stable all the same.", "As the Fermi level rises through the gap, the defect's charge goes from 0 to −1, then −2. (0/−1) lies 0.21 eV above the valence-band top and 2.57 eV below the conduction-band bottom. (−1/−2) lies 0.57 eV above the valence-band top and 2.21 eV below the conduction-band bottom. No positive state was found to be stable in the gap.", "Counting from the valence-band top, the study from r²SCAN+rVV10's energies, in the same gap, has (0/−1) not settled; (−1/−2) at 0.67 eV. That study's energy at a charge of −1 isn't plain r²SCAN's, whose self-interaction tends to spread a carrier. The trapped hole's energy is taken from its orbital, as calculated in the same structure without that carrier.", "At a charge of −2, its 4 nearest Te (at first 2.63 Å away) move about 0.15 Å inwards. At a charge of −1, with one unpaired electron and 58% of the atoms' spin on two Te, its 4 nearest Te (at first 2.63 Å away) move about 0.15 Å inwards. At a charge of 0, its 4 nearest Te (at first 2.63 Å away) move by 0.1 to 0.6 Å inwards, and two Te have formed a bond of 2.85 Å.", "With self-interaction taken out, the study in r²SCAN traps a hole 0.67 eV from the valence-band top, at a charge of −1. Methods can differ by half an eV or more on such a carrier, even on one structure.", "These further numbers aren't settled. Another state at a charge of 0 isn't counted, since a carrier is held only weakly or loosely, and a distortion that wasn't calculated might trap it. Another state at a charge of −1 isn't counted, since a carrier has a wide orbital, which in so small a cell gains too much by exchange with itself. If they are counted, then by HSE06's own states, at 0, −1 and −2, (0/−1) lies 0.19 eV above the valence-band top, and (−1/−2) lies 0.60 eV above the valence-band top. The energy of so spread a hole depends on the cell. At its one k-point, the perfect crystal's highest filled level lies 0.52 eV below the valence-band top, and the hole gains up to 0.10 eV by exchange with itself.", "HSE06 often makes so wide a gap too narrow, by a few tenths of an eV or, in the widest, by over 2 eV, so levels may lie further from one edge or both than is given, and one just inside the true gap may be missed."]}, "run_times": {"this_property": ["Our DFT code, r²SCAN single point, 2 runs (8 atoms): 6 s (54 k-points) and 8 s (256 k-points) on 4 vCPUs (AMD EPYC).", "Our DFT code, r²SCAN single point with band energies, 2 runs (8 atoms, 54 k-points): 5 s (bands at 4 k-points) and 8 s (bands at 19 k-points) on 4 vCPUs (AMD EPYC).", "Our DFT code, HSE06 single point (8 atoms, 54 k-points): 18 s on 16 vCPUs (AMD EPYC).", "Our DFT code, r²SCAN single point with band energies (8 atoms, 5×5×5 k-mesh, bands at 4 k-points): 9 s on 4 vCPUs (AMD EPYC).", "Our DFT code, r²SCAN DFPT Γ-point phonons, permittivity and Born charges with their ground state (8 atoms, 5×5×5 k-mesh, further k-points of its own for the field's response): 93 s on 4 vCPUs (Intel Xeon Platinum 8124M).", "pydefect, finite-size charge corrections, 49 runs: 1 to 3 s each on 4 vCPUs, summing to 1.9 min.", "Its runs, timed or not, include those on the perfect crystal, and the semilocal search for the defect's structures."]}}